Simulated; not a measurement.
{"property": "formation energy and charge levels of a defect in a 2D semiconductor or insulator", "host": "monolayer WSe₂ (2H)", "formula": "WSe2", "defect": "Re on a site of Se", "symbol": "Re_Se", "series": ["Atoms on a site of Se, in monolayer WSe₂, with what is put in changing", "Monolayers with Re on the site of an anion, with the host changing"], "method": "Plane-wave PAW DFT in our DFT code, on a free-standing monolayer that repeats only in its plane, with no symmetry and no vibrations. r²SCAN+rVV10 made 86 rough relaxations in a cell of 48 sites at one k-point, from different sites, remade bonds, random moves and net spins, and from the lowest neutral shapes among 120 relaxations in the learned potential PET-MAD and in another. r²SCAN+rVV10 relaxed the lowest few at each charge in the main cell of 108 sites at Γ, and HSE06, which has no dispersion here, relaxed the lowest few of those, and each charge's shape at the next. r²SCAN+rVV10 also tried HSE06's lowest. rev-vdW-DF2 relaxed only r²SCAN+rVV10's lowest, or failing that HSE06's. Each of these three functionals has its own lattice, which is held. Forces were brought under 0.025 eV/Å. The charges from −2 to +2 were tried. The screened hybrid is a single point on HSE06's structure. It is r²SCAN with a share of exact exchange that follows the sheet's calculated screening, from 6% at short range to 100% at long range. Spin–orbit coupling is only in the values that name it, which are single points with any moment along the normal. Each listed charge's lowest state in the main cell was tested by our DFT code's search for lower electronic states. A charged cell is corrected to a lone defect by our own form of the dielectric-slab correction (after Komsa and others, Phys. Rev. X 4, 031044), with r²SCAN+rVV10's static polarisabilities and the far atoms' potentials.", "lab_check_and_known_error": "This kind missed its lab check for levels, sites and ionisation energies, and passed it for the type of doping. The levels were measured by tunnelling in Mo and W dichalcogenides on substrates, while these sheets are free, and are themselves uncertain by 0.1 to 0.35 eV. With spin–orbit shifts added, HSE06's one-electron levels missed 21 measured depths by 0.30 eV on average (14% of the gap, against a mark of 10%), mostly by being shallower, and ordered 87% of clearly different pairs rightly. Its charge transition levels missed 12 by 0.29 eV (15%), the screened hybrid's by 0.27 (14%), and both ordered only 55% rightly. HSE06 had the measured type of doping in 24 of 26 cases, and the site, shape or spin in 10 of 14, some of them measured on thicker crystals, and two hosts' ionisation energies missed by 3% on average. Before doubtful measurements were set aside those were 25 of 29, 10 of 15 and, for three hosts, 6%. No formation energy was checked against a measurement. In r²SCAN+rVV10, and mostly in Mo and W dichalcogenides, a cell about twice as large moved formation energies and levels by 0.02 eV on average (under 1% of the mean energy or gap), though a shallow carrier's can move by 0.2. In that functional VASP repeated 49 formation energies to 0.02 eV on average (0.7% of their mean size), and 99 levels to under 0.01 eV (0.3% of the gap). In 59 cases from across this kind, a search with three times the starts found an HSE06 state that was over 0.1 eV lower (4% of a typical gap) at 10 of 195 charges, by up to 0.85 eV, though at none in a Mo or W dichalcogenide.", "definitions": "A defect counts as named while its guests stay near their sites and no other atom leaves its own by most of a bond. Other defects of the same atoms, such as swaps, weren't searched in full. Charge transition levels are thermodynamic, between the lowest shapes and spins found at each charge, and include the weakly screened energy of charging a sheet in vacuum. Of the band gaps, only the screened hybrid's and G₀W₀'s have that energy too, so a level just beyond another method's edge (a negative depth) can be inside a free sheet's gap. The screened hybrid's depths can be a few tenths of an eV too large, as its gap is mostly wider than G₀W₀'s and lacks spin–orbit coupling. A substrate or a dielectric would narrow the gap, and make donors and acceptors shallower. A carrier spreads over the cell if its mean weight on the outer half of the atoms is over 60% of that on all. A charge that is only such a carrier isn't counted, and a method that doesn't hold a charge has no value for its levels. A defect that is positive at mid-gap acts as a donor, and one that is negative as an acceptor, while a neutral one may still be a deep trap. There two charges are given where a level lies within 0.1 eV, and a neutral defect's spread carrier counts as given up. The screening length is 2π times the in-plane polarisability. One-electron levels are Kohn–Sham eigenvalues above that method's valence band, aligned by the far atoms with no charge correction. They're among the ten bands on either side of the last filled one, less those that spread over the cell. Without spin or spin–orbit coupling each holds two electrons. HSE06's solid reservoirs have r²SCAN+rVV10's cells, which are scaled to its own minimum unless they hold layers, chains or molecules. In a limit that is rich in one of the host's elements, the monolayer sets the other's, and no further compound is considered. A method in which the monolayer is unstable against its elements has no such limits. Heights count from the bent sheet, and nearest atoms are in Å from the defect's middle, with z along the normal. Moments are Hirshfeld's. A small v is a vacancy.", "notes": ["HSE06 suits metals poorly, so its formation energies that rest on metallic Re are less sure, though the levels don't rest on that. In HSE06, r²SCAN+rVV10 and rev-vdW-DF2 that metal has a cohesion of about 6.8, 8.0 and 8.1 eV an atom.", "Re_Se(-1) has another spin within 0.05 eV in HSE06, so its spin is undecided.", "In HSE06 the level to the charge +2 lies well inside the valence band, and isn't listed.", "In HSE06 the level to the charge -2 lies well inside the conduction band, and isn't listed."], "host_values": {"lattice_constants_Å": {"HSE06": [3.287], "r²SCAN+rVV10": [3.299], "rev-vdW-DF2": [3.304]}, "bonds_in_HSE06_Å": {"W–Se": [2.52]}, "band_gap_eV": {"HSE06": 2.08, "screened hybrid": 2.58, "r²SCAN+rVV10": 1.7, "rev-vdW-DF2": 1.6, "r²SCAN+rVV10 with spin–orbit coupling": 1.41, "G₀W₀ from r²SCAN, on HSE06's structure": 2.35}, "valence_band_from_the_vacuum_eV": {"HSE06": -5.47, "screened hybrid": -5.77, "r²SCAN+rVV10": -5.34, "rev-vdW-DF2": -5.31, "r²SCAN+rVV10 with spin–orbit coupling": -5.09}, "static_screening_length_in_r²SCAN+rVV10_Å": 44.1, "formation_energy_eV_per_formula_unit": {"HSE06": -1.94, "r²SCAN+rVV10": -1.62, "rev-vdW-DF2": -1.48}}, "formation_energy_when_neutral_eV": {"from hcp Re and solid Se (P3_121)": {"HSE06": 5.74, "r²SCAN+rVV10": 5.94, "rev-vdW-DF2": 5.92}, "on the two limits": "They are lower bounds, since a guest's own compounds with the host's elements may form first, which can raise them by several eV.", "W-rich, with Re from hcp Re": {"HSE06": 4.76, "r²SCAN+rVV10": 5.13, "rev-vdW-DF2": 5.18}, "Se-rich, with Re from hcp Re": {"HSE06": 5.74, "r²SCAN+rVV10": 5.94, "rev-vdW-DF2": 5.92}}, "charge_with_the_Fermi_level_at_mid_gap": {"HSE06": "0", "screened hybrid": "0", "r²SCAN+rVV10": "0", "rev-vdW-DF2": "0"}, "charges_stable_within_the_gap": {"HSE06": [0, -1], "screened hybrid": [1, 0, -1]}, "charge_transition_levels": [{"transition": "(+1/0)", "from_the_vacuum_eV": {"HSE06": -5.49, "screened hybrid": -5.46, "r²SCAN+rVV10": -5.37, "rev-vdW-DF2": -5.22, "r²SCAN+rVV10 with spin–orbit coupling": -5.29}, "above_the_valence_band_eV": {"HSE06": -0.01, "screened hybrid": 0.3, "r²SCAN+rVV10": -0.02, "rev-vdW-DF2": 0.09, "r²SCAN+rVV10 with spin–orbit coupling": -0.2}, "below_the_conduction_band_eV": {"HSE06": 2.09, "screened hybrid": 2.27, "r²SCAN+rVV10": 1.73, "rev-vdW-DF2": 1.51, "r²SCAN+rVV10 with spin–orbit coupling": 1.61}}, {"transition": "(0/-1)", "from_the_vacuum_eV": {"HSE06": -3.61, "screened hybrid": -3.67, "r²SCAN+rVV10": -3.8, "rev-vdW-DF2": -4.02, "r²SCAN+rVV10 with spin–orbit coupling": -3.89}, "above_the_valence_band_eV": {"HSE06": 1.87, "screened hybrid": 2.1, "r²SCAN+rVV10": 1.54, "rev-vdW-DF2": 1.3, "r²SCAN+rVV10 with spin–orbit coupling": 1.2}, "below_the_conduction_band_eV": {"HSE06": 0.21, "screened hybrid": 0.48, "r²SCAN+rVV10": 0.16, "rev-vdW-DF2": 0.3, "r²SCAN+rVV10 with spin–orbit coupling": 0.22}}], "agreement_of_the_methods": "HSE06, r²SCAN+rVV10 and rev-vdW-DF2 agree on the sign of the formation energy from the elements, and span 0.20 eV, or 3% of the largest. HSE06, screened hybrid, r²SCAN+rVV10 and rev-vdW-DF2 agree on its charge at mid-gap. From the vacuum, the 4 functionals' (+1/0) levels span 0.27 eV, or 13% of HSE06's gap. From the vacuum, the 4 functionals' (0/-1) levels span 0.41 eV, or 20% of HSE06's gap.", "states": [{"charge": 1, "method": "HSE06", "net_spin_μB": 2, "structure": "One Re lies 0.27 Å sideways from a site of Se, with 3 W at 2.49 (×2) and 2.67 Å and 2 Se at 3.00 Å.", "largest_moments_μB": ["Re 1.83", "W -0.12", "W -0.12", "W 0.09", "W 0.09", "W -0.06"], "Bader_charges_e": ["Re +0.01"], "one_electron_levels_in_the_gap_eV": {"HSE06": ["0.77: up, empty, 40% on W, 37% on Re, 22% on Se", "1.81: up, empty, 61% on W, 23% on Se, 16% on Re", "1.91: up, empty, 65% on W, 25% on Se, 10% on Re", "1.45: down, empty, 39% on Re, 36% on W, 25% on Se", "1.59: down, empty, 41% on W, 30% on Re, 29% on Se", "1.80: down, empty, 39% on Re, 32% on W, 29% on Se"], "r²SCAN+rVV10 with spin–orbit coupling": ["0.29: empty", "0.72: empty", "0.90: empty", "0.97: empty", "1.18: empty", "1.28: empty"]}, "charge_correction_eV": 0.77, "nearest_atoms": ["Re 0.00 0.00 1.60", "W -1.67 0.65 -0.13", "W 1.67 0.65 -0.13", "W 0.00 -2.10 -0.05", "Se -1.61 2.53 1.62", "Se 1.61 2.53 1.62", "Se 1.63 -3.05 1.63", "Se -1.63 -3.05 1.63", "Se 3.26 -0.29 1.60", "Se -3.26 -0.29 1.60", "Se 0.00 -0.29 -1.81", "W 0.00 3.55 -0.03"]}, {"charge": 0, "method": "HSE06", "net_spin_μB": 3, "structure": "One Re lies 0.12 Å outwards from a site of Se, with 3 W at 2.62 Å and 6 Se at 3.23 Å.", "largest_moments_μB": ["Re 2.67", "W -0.12", "W -0.12", "W -0.12", "W 0.10", "W 0.10", "W 0.10"], "Bader_charges_e": ["Re +0.05"], "one_electron_levels_in_the_gap_eV": {"HSE06": [], "r²SCAN+rVV10 with spin–orbit coupling": ["0.08: filled", "1.31: empty", "1.35: empty"]}, "nearest_atoms": ["Re 0.00 0.00 1.72", "W -1.63 0.94 -0.10", "W 0.00 -1.88 -0.10", "W 1.63 0.94 -0.10", "Se 3.22 -0.01 1.61", "Se -1.61 2.80 1.61", "Se 1.62 -2.79 1.61", "Se 1.60 2.80 1.61", "Se -3.23 -0.01 1.61", "Se -1.62 -2.79 1.61", "Se 0.00 0.00 -1.78"], "next_states_found": [{"higher_by_eV": {"HSE06": 0.35}, "net_spin_μB": 1, "structure": "One Re lies 0.36 Å inwards and 0.74 Å sideways from a site of Se, with 4 W at 2.39 (×2), 2.77 and 3.27 Å and 3 Se at 2.66 (×2) and 3.05 Å."}]}, {"charge": -1, "method": "HSE06", "net_spin_μB": 2, "structure": "One Re lies 0.34 Å inwards and 0.71 Å sideways from a site of Se, with 4 W at 2.41 (×2), 2.76 and 3.35 Å and 3 Se at 2.67 (×2) and 3.03 Å.", "largest_moments_μB": ["Re 1.60", "W 0.35", "W -0.20", "W -0.20", "W -0.07", "Se 0.07", "W 0.06"], "Bader_charges_e": ["Re -0.07"], "one_electron_levels_in_the_gap_eV": {"HSE06": ["0.08: up, filled, 35% on W, 34% on Re, 31% on Se", "0.39: up, filled, 50% on W, 29% on Se, 21% on Re", "0.93: up, filled, 51% on W, 26% on Re, 22% on Se", "0.49: down, filled, 55% on W, 30% on Se, 14% on Re", "1.97: down, empty, 63% on W, 25% on Se, 12% on Re"], "r²SCAN+rVV10 with spin–orbit coupling": ["0.03: filled", "0.21: filled", "0.29: filled", "0.70: filled", "1.27: empty"]}, "charge_correction_eV": 0.74, "nearest_atoms": ["Re 0.00 0.00 1.28", "W 2.13 1.23 0.02", "W 0.81 -1.76 -0.15", "W -1.12 1.58 -0.15", "Se -0.95 -2.47 1.67", "Se -2.61 0.42 1.67", "Se 0.53 0.31 -1.68", "Se 3.78 0.28 1.64", "Se 2.13 3.14 1.64", "W -2.70 -1.56 0.04", "Se -1.07 3.32 1.62", "Se 2.34 -2.59 1.62"], "next_states_found": [{"higher_by_eV": {"HSE06": 0.04}, "net_spin_μB": 0, "structure": "One Re lies 0.41 Å inwards and 0.82 Å sideways from a site of Se, with 4 W at 2.35 (×2), 2.81 and 3.16 Å and 3 Se at 2.64 (×2) and 3.07 Å."}, {"higher_by_eV": {"HSE06": 0.39}, "net_spin_μB": 4, "structure": "One Re lies 0.11 Å outwards from a site of Se, with 3 W at 2.61, 2.63 and 2.66 Å and 5 Se at 3.22 (×3), 3.23 and 3.25 Å."}]}], "lowest_neutral_shapes_of_the_search": [{"method": "r²SCAN+rVV10, roughly, in the small cell", "above_the_lowest_eV": 0.0, "net_spin_μB": 3, "structure": "One Re lies 0.08 Å outwards from a site of Se, with 3 W at 2.59 Å and 5 Se at 3.25 Å."}, {"method": "r²SCAN+rVV10, roughly, in the small cell", "above_the_lowest_eV": 0.26, "net_spin_μB": 1, "structure": "One Re lies 0.36 Å inwards and 0.73 Å sideways from a site of Se, with 4 W at 2.39 (×2), 2.78 and 3.31 Å and 3 Se at 2.69 (×2) and 3.04 Å."}], "run_times": ["r²SCAN+rVV10 single point in our DFT code (48 atoms): 18 s on 4 vCPUs (AMD EPYC).", "r²SCAN+rVV10 rough relaxations of the search, up to eight in turn, in our DFT code, 22 runs (48 atoms): 103 to 3,410 s each on 4 vCPUs (AMD EPYC, Intel Xeon).", "relaxations with a learned potential, and not DFT (48 atoms): 6 s on one shared H100.", "relaxations with the learned potential PET-MAD, and not DFT (48 atoms): 54 s on 16 vCPUs (Intel Xeon).", "r²SCAN+rVV10 single point in our DFT code, 7 runs (108 atoms): 36 to 358 s each on 16 vCPUs (AMD EPYC, Intel Xeon).", "r²SCAN+rVV10 relaxation in our DFT code, 13 runs (108 atoms): 142 to 621 s each on 16 vCPUs (AMD EPYC, Intel Xeon).", "HSE06 single point in our DFT code (108 atoms): 14 s on one H200.", "HSE06 relaxation in our DFT code, 14 runs (108 atoms): 17 to 45 s each on one H100.", "HSE06 search for a lower electronic state in our DFT code, 6 runs (108 atoms): 39 to 77 s each on one H100.", "r²SCAN+rVV10 search for a lower electronic state in our DFT code, 6 runs (108 atoms): 308 to 2,914 s each on 16 vCPUs (AMD EPYC, Intel Xeon).", "screened hybrid single point in our DFT code (108 atoms): 24 s on one H100.", "screened hybrid single point with a search for a lower electronic state in our DFT code, 5 runs (108 atoms): 95 to 120 s each on one H100.", "rev-vdW-DF2 single point in our DFT code (108 atoms): 27 s on 16 vCPUs (AMD EPYC).", "rev-vdW-DF2 relaxation with a search for a lower electronic state in our DFT code, 5 runs (108 atoms): 169 to 462 s each on 16 vCPUs (AMD EPYC, Intel Xeon).", "r²SCAN+rVV10 spin–orbit single point in our DFT code (108 atoms): 14 s on one H100.", "r²SCAN+rVV10 spin–orbit single point with a search for a lower electronic state in our DFT code, 5 runs (108 atoms): 34 to 96 s each on one H100."]}